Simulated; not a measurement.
{"formula": "K2RuO3(OH)2", "space_group": "P2_12_12_1", "property": "orbital make-up of the electronic states", "method": {"name": "r²SCAN, with Löwdin's projections of the states", "program": "our DFT code", "known_error": "In our tests on 61 crystals, our DFT code and VASP agreed within 0.05 eV on a centre and 1 point on a share nine times in ten, but another choice of orbitals often changes a share by 10 to 60% of itself, and typically moves a centre by 0.1 eV, or by 0.3 for an early metal's d and 0.7 for a metal's p."}, "notes": ["Our DFT code projects the states on free atoms' orbitals, made orthogonal by Löwdin's method, and our own script averages over energy, so counts and shares are approximate.", "A shell's centre is the mean energy of the middle 80% of its filled states, over all its element's atoms, and its marks are the means around their 10% and 90% points. Its count includes its share of the bonds, so a formally empty shell has one too.", "What a shell has below the lowest energy that is counted, as in the 2s bands of N, O and F, is left out, so its count can be short.", "Energies are from the valence-band top, and states are counted down to −12 eV, or −17 for K 3p. A shell may have gaps between its marks, so its centre is a mean and needn't be a level. Weight in a distant band can pull a mark far out, and the centre too.", "The shares of the highest filled and the lowest empty state are means over any states that are degenerate with them. Those within 0.3 eV can differ, since a flatter band nearby can outweigh that state.", "The rest of the states lies in shells that aren't named, such as most elements' outer s, or in no orbital, as between the atoms. Most metals' empty p shells aren't projected on, so their neighbours' counts and shares take in part of that weight.", "The remaining notes are on the crystal's structure and ground state.", "r²SCAN can choose the wrong magnetic order, or give one to a crystal that really has none."], "caution": "The crystal's structure or ground state is in some doubt; see the notes after the results.", "values": {"filled_shells": {"K 3p": {"electrons_per_atom": 6.0, "centre_eV": -12.19, "lower_mark_eV": -12.3, "upper_mark_eV": -12.0}, "Ru 4d": {"electrons_per_atom": 5.4, "centre_eV": -4.84, "lower_mark_eV": -6.4, "upper_mark_eV": -0.4}, "O 2p": {"electrons_per_atom": 4.9, "centre_eV": -3.11, "lower_mark_eV": -6.1, "upper_mark_eV": -1.2}, "H 1s": {"electrons_per_atom": 0.3, "centre_eV": -6.11, "lower_mark_eV": -7.0, "upper_mark_eV": -3.6}}, "shares_within_0.3_eV_of_the_valence_band_top_percent": {"O 2p": 55, "Ru 4d": 42, "the rest": 3}, "shares_within_0.3_eV_of_the_conduction_band_bottom_percent": {"Ru 4d": 52, "O 2p": 44, "H 1s": 1, "the rest": 4}, "shares_of_the_highest_filled_state_percent": {"O 2p": 56, "Ru 4d": 41, "the rest": 3}, "shares_of_the_lowest_empty_state_percent": {"Ru 4d": 52, "O 2p": 43, "H 1s": 1, "the rest": 4}}, "structure": {"cell": {"a": 6.733, "b": 7.957, "c": 10.454}, "sites": [["K", "4a", 0.0386, 0.2395, 0.1895], ["K", "4a", 0.1328, 0.896, 0.9576], ["Ru", "4a", 0.0933, 0.4372, 0.8803], ["O", "4a", 0.0212, 0.5399, 0.0509], ["O", "4a", 0.1351, 0.238, 0.9442], ["O", "4a", 0.1453, 0.9896, 0.6778], ["O", "4a", 0.1728, 0.3431, 0.7057], ["O", "4a", 0.2024, 0.4253, 0.3705], ["H", "4a", 0.1434, 0.5736, 0.0949], ["H", "4a", 0.1514, 0.222, 0.7079]], "relaxed_in": "r²SCAN", "starting_structure": "a measured one from the Crystallography Open Database"}, "ground_state": {"method": "r²SCAN", "program": "our DFT code", "energy_above_hull_meV_per_atom": 0, "magnetic_order": "antiferromagnetic"}, "notes_on_the_results": {"notes": ["The highest energy at which K 3p holds most of the states is −11.99 eV, and the next band begins 4.85 eV above that.", "The remaining notes are on the crystal's structure and ground state.", "Without a U, the gap in r²SCAN of a compound with moments on an open d shell can be several times too narrow.", "The ground state leaves out spin–orbit coupling, which is strong on Ru, and can change or remove the moments, and with them the order and any gap."]}, "run_times": {"this_property": ["Our DFT code, r²SCAN single point with density of states (40 atoms, 48 k-points, 378-point k-mesh for the density of states, spin-polarised): 6.3 min on 16 vCPUs (AMD EPYC)."]}}